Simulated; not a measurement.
{"formula": "KGaAsH", "space_group": "P3m1", "property": "Bader charges", "method": {"name": "r²SCAN, with Bader's analysis of the density", "program": "our DFT code", "known_error": "In our tests on over 100 crystals, our DFT code's and VASP's mean charges of an element differed by 0.01 e in the median, and by about 0.3 e at most, in perchlorates, where our DFT code's match a calculation with all the electrons."}, "notes": ["A Bader charge is not an oxidation state: in a salt it's usually smaller, and in an alloy it also counts how the atoms share the space.", "Our own script averages the atoms' charges, and gives any maximum of the density on a bond between two like atoms of a non-metal or metalloid to those atoms.", "The remaining notes are on the crystal's structure and ground state.", "The gap in r²SCAN is typically 20 to 30% too narrow, by our tests."], "structure": {"cell": {"a": 4.059, "c": 5.942}, "sites": [["K", "1a", 0, 0, 0], ["Ga", "1b", "1/3", "2/3", 0.4533], ["As", "1c", "2/3", "1/3", 0.5915], ["H", "1b", "1/3", "2/3", 0.1791]], "relaxed_in": "r²SCAN", "starting_structure": "a calculated one from the Alexandria database"}, "values": {"mean_charges_e": {"K": 0.79, "Ga": 0.76, "As": -1.02, "H": -0.53}, "mean_basin_volumes_Å3": {"K": 21.3, "Ga": 17.2, "As": 35.0, "H": 11.2}}, "ground_state": {"method": "r²SCAN", "program": "our DFT code", "energy_above_hull_meV_per_atom": 0, "magnetic_order": "none"}, "run_times": {"this_property": ["Our DFT code, r²SCAN single point with Bader charges (4 atoms, 486 k-points): 6 s on 4 vCPUs (AMD EPYC)."]}}